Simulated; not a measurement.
{"series": "ZrO2 with 1 Al on cation sites, 1 X on cation sites and 1 anion vacancy, in a cell of 32 formula units, stress-free", "what_changes": "the element X", "about": "These values are gathered from the members' own records, and the series may have further members that aren't given here. A pair of members is compared in the methods that have both. The methods disagree on it if two put it in opposite orders, each by more than any stated margin, and it's otherwise too close to tell if one is within that margin. Signs are counted likewise. A percentage is null where the mean size is within the margin. Agreement between methods doesn't show that they're right.", "quantities": [{"quantity": "the monoclinic (P2₁/c) phase's energy over the polar phase's, in meV per formula unit", "methods_and_checks": ["DFT, from structures that the learned potential PET-MAD proposed. Each semilocal functional has its own relaxations, and any other method is a single point on those of r²SCAN+rVV10. The nearest checks against measurements follow, for r²SCAN+rVV10. The tetragonal phase's energy over the monoclinic's at 0 K, against the heats of that change in hot HfO2 and ZrO2: 28% too high on 2 values (mark 30%); the change is 98% off. This missed our marks. Whether the dopants with which one lab found a high remanent polarisation (Y, La, Sr, Ba, Nd, Sm and Er) favour polar over monoclinic HfO2, at 6.25%, more than those with a low one (Al, Ga, In, Mg, Co and Ni): 42 of 42 pairs go the right way. This met our marks. The order within either group wasn't tested. Which way HfO2's phases move with more Y, Sr, Ba, Mg or Ce, against experiment: 5 of 6 go the right way. This met our marks. The wrong one is Mg's."], "members": [{"member": "Y", "r²SCAN+rVV10": -32.1, "r²SCAN": -44.1, "PBEsol": -49.0, "LDA": -38.4, "HSE06": -54.1}, {"member": "Gd", "r²SCAN+rVV10": -31.9, "r²SCAN": -43.6, "PBEsol": -48.6, "LDA": -38.1, "HSE06": -53.4}, {"member": "Ga", "r²SCAN+rVV10": -30.7, "r²SCAN": -46.8, "PBEsol": -49.2, "LDA": -34.9, "HSE06": -61.6}, {"member": "Sc", "r²SCAN+rVV10": -33.4, "r²SCAN": -48.3, "PBEsol": -50.9, "LDA": -37.5, "HSE06": -60.3}], "agreement": {"margin": 2.0, "all methods": {"on_each_member's_sign": {"agree": 4, "disagree": 0}, "on_each_pair's_order": {"agree": 0, "disagree": 2, "too_close_to_tell": 4}}, "r²SCAN against r²SCAN+rVV10": {"on_each_member's_sign": {"agree": 4, "disagree": 0}, "on_each_pair's_order": {"agree": 0, "disagree": 0, "too_close_to_tell": 6}, "mean_difference": -13.7, "mean_absolute_difference_as_percent_of_the_mean_size": 42.7, "mean_absolute_difference_in_changes_between_members_as_percent_of_their_mean_size": null}, "PBEsol against r²SCAN+rVV10": {"on_each_member's_sign": {"agree": 4, "disagree": 0}, "on_each_pair's_order": {"agree": 0, "disagree": 0, "too_close_to_tell": 6}, "mean_difference": -17.4, "mean_absolute_difference_as_percent_of_the_mean_size": 54.3, "mean_absolute_difference_in_changes_between_members_as_percent_of_their_mean_size": null}, "LDA against r²SCAN+rVV10": {"on_each_member's_sign": {"agree": 4, "disagree": 0}, "on_each_pair's_order": {"agree": 1, "disagree": 0, "too_close_to_tell": 5}, "mean_difference": -5.2, "mean_absolute_difference_as_percent_of_the_mean_size": 16.2, "mean_absolute_difference_in_changes_between_members_as_percent_of_their_mean_size": null}, "HSE06 against r²SCAN+rVV10": {"on_each_member's_sign": {"agree": 4, "disagree": 0}, "on_each_pair's_order": {"agree": 0, "disagree": 0, "too_close_to_tell": 6}, "mean_difference": -25.3, "mean_absolute_difference_as_percent_of_the_mean_size": 79.1, "mean_absolute_difference_in_changes_between_members_as_percent_of_their_mean_size": null}}}, {"quantity": "the tetragonal (P4₂/nmc) phase's energy over the polar phase's, in meV per formula unit", "methods_and_checks": ["DFT, from structures that the learned potential PET-MAD proposed. Each semilocal functional has its own relaxations, and any other method is a single point on those of r²SCAN+rVV10. The nearest checks against measurements follow, for r²SCAN+rVV10. The tetragonal phase's energy over the monoclinic's at 0 K, against the heats of that change in hot HfO2 and ZrO2: 28% too high on 2 values (mark 30%); the change is 98% off. This missed our marks. Whether the dopants with which one lab found a high remanent polarisation (Y, La, Sr, Ba, Nd, Sm and Er) favour polar over monoclinic HfO2, at 6.25%, more than those with a low one (Al, Ga, In, Mg, Co and Ni): 42 of 42 pairs go the right way. This met our marks. The order within either group wasn't tested. Which way HfO2's phases move with more Y, Sr, Ba, Mg or Ce, against experiment: 5 of 6 go the right way. This met our marks. The wrong one is Mg's."], "members": [{"member": "Y", "r²SCAN+rVV10": -8.0, "r²SCAN": -1.4, "PBEsol": -6.1, "LDA": -24.1, "HSE06": 1.6}, {"member": "Gd", "r²SCAN+rVV10": -11.0, "r²SCAN": -4.5, "PBEsol": -8.8, "LDA": -26.5, "HSE06": -1.9}, {"member": "Ga", "r²SCAN+rVV10": -6.2, "r²SCAN": -2.3, "PBEsol": -5.1, "LDA": -20.0, "HSE06": -0.7}, {"member": "Sc", "r²SCAN+rVV10": 0.9, "r²SCAN": 5.8, "PBEsol": 1.7, "LDA": -15.6, "HSE06": 6.9}], "agreement": {"margin": 2.0, "all methods": {"on_each_member's_sign": {"agree": 0, "disagree": 1, "too_close_to_tell": 3}, "on_each_pair's_order": {"agree": 4, "disagree": 1, "too_close_to_tell": 1}}, "r²SCAN against r²SCAN+rVV10": {"on_each_member's_sign": {"agree": 2, "disagree": 0, "too_close_to_tell": 2}, "on_each_pair's_order": {"agree": 5, "disagree": 0, "too_close_to_tell": 1}, "mean_difference": 5.47, "mean_absolute_difference_as_percent_of_the_mean_size": 83.9, "mean_absolute_difference_in_changes_between_members_as_percent_of_their_mean_size": 25.9}, "PBEsol against r²SCAN+rVV10": {"on_each_member's_sign": {"agree": 3, "disagree": 0, "too_close_to_tell": 1}, "on_each_pair's_order": {"agree": 5, "disagree": 0, "too_close_to_tell": 1}, "mean_difference": 1.5, "mean_absolute_difference_as_percent_of_the_mean_size": 23.0, "mean_absolute_difference_in_changes_between_members_as_percent_of_their_mean_size": 13.3}, "LDA against r²SCAN+rVV10": {"on_each_member's_sign": {"agree": 3, "disagree": 0, "too_close_to_tell": 1}, "on_each_pair's_order": {"agree": 5, "disagree": 0, "too_close_to_tell": 1}, "mean_difference": -15.5, "mean_absolute_difference_as_percent_of_the_mean_size": 237.2, "mean_absolute_difference_in_changes_between_members_as_percent_of_their_mean_size": 23.2}, "HSE06 against r²SCAN+rVV10": {"on_each_member's_sign": {"agree": 0, "disagree": 0, "too_close_to_tell": 4}, "on_each_pair's_order": {"agree": 4, "disagree": 0, "too_close_to_tell": 2}, "mean_difference": 7.55, "mean_absolute_difference_as_percent_of_the_mean_size": 115.7, "mean_absolute_difference_in_changes_between_members_as_percent_of_their_mean_size": 41.1}}}, {"quantity": "the polar phase's gap, in eV", "methods_and_checks": ["DFT, from structures that the learned potential PET-MAD proposed. Each semilocal functional has its own relaxations, and any other method is a single point on those of r²SCAN+rVV10. The gap counts a defect's level. The nearest checks against measurements follow. The HSE06 gap, against a film of Hf0.5Zr0.5O2: 6% too high on 1 value (mark 10%). This met our marks."], "members": [{"member": "Y", "r²SCAN+rVV10": 4.04, "r²SCAN": 4.12, "PBEsol": 3.62, "LDA": 3.58, "HSE06": 5.19}, {"member": "Gd", "r²SCAN+rVV10": 4.04, "r²SCAN": 4.11, "PBEsol": 3.61, "LDA": 3.58, "HSE06": 5.19}, {"member": "Ga", "r²SCAN+rVV10": 4.02, "r²SCAN": 4.04, "PBEsol": 3.57, "LDA": 3.59, "HSE06": 5.14}, {"member": "Sc", "r²SCAN+rVV10": 3.99, "r²SCAN": 4.01, "PBEsol": 3.54, "LDA": 3.54, "HSE06": 5.09}], "agreement": {"margin": 0.03, "all methods": {"on_each_member's_sign": {"agree": 4, "disagree": 0}, "on_each_pair's_order": {"agree": 2, "disagree": 0, "too_close_to_tell": 4}}, "r²SCAN against r²SCAN+rVV10": {"on_each_member's_sign": {"agree": 4, "disagree": 0}, "on_each_pair's_order": {"agree": 2, "disagree": 0, "too_close_to_tell": 4}, "mean_difference": 0.0475, "mean_absolute_difference_as_percent_of_the_mean_size": 1.2, "mean_absolute_difference_in_changes_between_members_as_percent_of_their_mean_size": null}, "PBEsol against r²SCAN+rVV10": {"on_each_member's_sign": {"agree": 4, "disagree": 0}, "on_each_pair's_order": {"agree": 2, "disagree": 0, "too_close_to_tell": 4}, "mean_difference": -0.438, "mean_absolute_difference_as_percent_of_the_mean_size": 10.9, "mean_absolute_difference_in_changes_between_members_as_percent_of_their_mean_size": null}, "LDA against r²SCAN+rVV10": {"on_each_member's_sign": {"agree": 4, "disagree": 0}, "on_each_pair's_order": {"agree": 2, "disagree": 0, "too_close_to_tell": 4}, "mean_difference": -0.45, "mean_absolute_difference_as_percent_of_the_mean_size": 11.2, "mean_absolute_difference_in_changes_between_members_as_percent_of_their_mean_size": null}, "HSE06 against r²SCAN+rVV10": {"on_each_member's_sign": {"agree": 4, "disagree": 0}, "on_each_pair's_order": {"agree": 2, "disagree": 0, "too_close_to_tell": 4}, "mean_difference": 1.13, "mean_absolute_difference_as_percent_of_the_mean_size": 28.1, "mean_absolute_difference_in_changes_between_members_as_percent_of_their_mean_size": null}}}, {"quantity": "the barrier to uniform reversal by the tetragonal structure, in meV per formula unit", "methods_and_checks": ["DFT, from structures that the learned potential PET-MAD proposed. Each semilocal functional has its own relaxations, and any other method is a single point on those of r²SCAN+rVV10. A barrier is its top over the starting state, so it leaves out the larger climb from any lower structure on the way. Barriers have no measured values. The nearest checks against measurements follow, for r²SCAN+rVV10. The steepest slope of a uniform reversal's energy against its polarisation, on the route where it's least, against the coercive fields along c of (111) HfO2 films with Ce, Y or Zr: 7.7 times as large on 5 values (mark 50%). This missed our marks. Films switch by nuclei and moving walls."], "members": [{"member": "Y", "r²SCAN+rVV10": 21.8, "r²SCAN": 26.4, "PBEsol": 24.4, "LDA": 22.4, "HSE06": 22.9}, {"member": "Gd", "r²SCAN+rVV10": 21.0, "r²SCAN": 25.8, "PBEsol": 21.2, "LDA": 18.5, "HSE06": 21.9}, {"member": "Ga", "note": "No value, as the reversed state relaxed to a structure nearer to the tetragonal phase."}, {"member": "Sc", "r²SCAN+rVV10": 40.3, "r²SCAN": 38.3, "PBEsol": 39.2, "LDA": 40.0, "HSE06": 37.7}], "agreement": {"margin": 2.0, "all methods": {"on_each_member's_sign": {"agree": 3, "disagree": 0}, "on_each_pair's_order": {"agree": 2, "disagree": 0, "too_close_to_tell": 1}}, "r²SCAN against r²SCAN+rVV10": {"on_each_member's_sign": {"agree": 3, "disagree": 0}, "on_each_pair's_order": {"agree": 2, "disagree": 0, "too_close_to_tell": 1}, "mean_difference": 2.47, "mean_absolute_difference_as_percent_of_the_mean_size": 13.7, "mean_absolute_difference_in_changes_between_members_as_percent_of_their_mean_size": 35.2}, "PBEsol against r²SCAN+rVV10": {"on_each_member's_sign": {"agree": 3, "disagree": 0}, "on_each_pair's_order": {"agree": 2, "disagree": 0, "too_close_to_tell": 1}, "mean_difference": 0.567, "mean_absolute_difference_as_percent_of_the_mean_size": 4.7, "mean_absolute_difference_in_changes_between_members_as_percent_of_their_mean_size": 19.2}, "LDA against r²SCAN+rVV10": {"on_each_member's_sign": {"agree": 3, "disagree": 0}, "on_each_pair's_order": {"agree": 2, "disagree": 0, "too_close_to_tell": 1}, "mean_difference": -0.733, "mean_absolute_difference_as_percent_of_the_mean_size": 4.1, "mean_absolute_difference_in_changes_between_members_as_percent_of_their_mean_size": 16.1}, "HSE06 against r²SCAN+rVV10": {"on_each_member's_sign": {"agree": 3, "disagree": 0}, "on_each_pair's_order": {"agree": 2, "disagree": 0, "too_close_to_tell": 1}, "mean_difference": -0.2, "mean_absolute_difference_as_percent_of_the_mean_size": 5.5, "mean_absolute_difference_in_changes_between_members_as_percent_of_their_mean_size": 19.2}}}, {"quantity": "the barrier to uniform reversal across the cation planes, in meV per formula unit", "methods_and_checks": ["DFT, from structures that the learned potential PET-MAD proposed. Each semilocal functional has its own relaxations, and any other method is a single point on those of r²SCAN+rVV10. A barrier is its top over the starting state, so it leaves out the larger climb from any lower structure on the way. Barriers have no measured values. The nearest checks against measurements follow, for r²SCAN+rVV10. The steepest slope of a uniform reversal's energy against its polarisation, on the route where it's least, against the coercive fields along c of (111) HfO2 films with Ce, Y or Zr: 7.7 times as large on 5 values (mark 50%). This missed our marks. Films switch by nuclei and moving walls."], "members": [{"member": "Y", "r²SCAN+rVV10": 117.4, "r²SCAN": 130.5, "PBEsol": 120.4, "LDA": 115.8, "HSE06": 149.5}, {"member": "Gd", "r²SCAN+rVV10": 115.7, "r²SCAN": 128.9, "PBEsol": 118.6, "LDA": 113.9, "HSE06": 147.7}, {"member": "Ga", "r²SCAN+rVV10": 122.0, "r²SCAN": 135.2, "PBEsol": 123.6, "LDA": 119.4, "HSE06": 154.0}, {"member": "Sc", "r²SCAN+rVV10": 116.7, "r²SCAN": 128.7, "PBEsol": 119.9, "LDA": 116.5, "HSE06": 147.4}], "agreement": {"margin": 2.0, "all methods": {"on_each_member's_sign": {"agree": 4, "disagree": 0}, "on_each_pair's_order": {"agree": 3, "disagree": 0, "too_close_to_tell": 3}}, "r²SCAN against r²SCAN+rVV10": {"on_each_member's_sign": {"agree": 4, "disagree": 0}, "on_each_pair's_order": {"agree": 3, "disagree": 0, "too_close_to_tell": 3}, "mean_difference": 12.9, "mean_absolute_difference_as_percent_of_the_mean_size": 10.9, "mean_absolute_difference_in_changes_between_members_as_percent_of_their_mean_size": 18.9}, "PBEsol against r²SCAN+rVV10": {"on_each_member's_sign": {"agree": 4, "disagree": 0}, "on_each_pair's_order": {"agree": 3, "disagree": 0, "too_close_to_tell": 3}, "mean_difference": 2.67, "mean_absolute_difference_as_percent_of_the_mean_size": 2.3, "mean_absolute_difference_in_changes_between_members_as_percent_of_their_mean_size": 25.0}, "LDA against r²SCAN+rVV10": {"on_each_member's_sign": {"agree": 4, "disagree": 0}, "on_each_pair's_order": {"agree": 3, "disagree": 0, "too_close_to_tell": 3}, "mean_difference": -1.55, "mean_absolute_difference_as_percent_of_the_mean_size": 1.3, "mean_absolute_difference_in_changes_between_members_as_percent_of_their_mean_size": 37.8}, "HSE06 against r²SCAN+rVV10": {"on_each_member's_sign": {"agree": 4, "disagree": 0}, "on_each_pair's_order": {"agree": 3, "disagree": 0, "too_close_to_tell": 3}, "mean_difference": 31.7, "mean_absolute_difference_as_percent_of_the_mean_size": 26.9, "mean_absolute_difference_in_changes_between_members_as_percent_of_their_mean_size": 21.4}}}, {"quantity": "the barrier on the lowest free path found, in meV per formula unit", "methods_and_checks": ["DFT, from structures that the learned potential PET-MAD proposed. Each semilocal functional has its own relaxations, and any other method is a single point on those of r²SCAN+rVV10. A barrier is its top over the starting state, so it leaves out the larger climb from any lower structure on the way. On a free path the rows of atoms needn't reverse in step, so its barrier depends on the cell's size. The main method is r²SCAN+rVV10. The other methods have only the saddle that is highest in the main one. Barriers have no measured values. The nearest checks against measurements follow, for r²SCAN+rVV10. The steepest slope of a uniform reversal's energy against its polarisation, on the route where it's least, against the coercive fields along c of (111) HfO2 films with Ce, Y or Zr: 7.7 times as large on 5 values (mark 50%). This missed our marks. Films switch by nuclei and moving walls."], "members": [{"member": "Y", "r²SCAN+rVV10": 15.0, "r²SCAN": 14.8, "PBEsol": 15.9, "LDA": 11.9, "HSE06": 15.3}, {"member": "Gd", "r²SCAN+rVV10": 13.5, "r²SCAN": 13.4, "PBEsol": 14.6, "LDA": 10.5, "HSE06": 13.6}, {"member": "Ga", "note": "Not every route had a reversed state to search towards.", "r²SCAN+rVV10": 24.8, "r²SCAN": 23.0, "PBEsol": 25.4, "LDA": 27.3, "HSE06": 22.8}, {"member": "Sc", "r²SCAN+rVV10": 29.7, "r²SCAN": 28.2, "PBEsol": 30.3, "LDA": 30.4, "HSE06": 27.8}], "agreement": {"margin": 2.0, "all methods": {"on_each_member's_sign": {"agree": 4, "disagree": 0}, "on_each_pair's_order": {"agree": 5, "disagree": 0, "too_close_to_tell": 1}}, "r²SCAN against r²SCAN+rVV10": {"on_each_member's_sign": {"agree": 4, "disagree": 0}, "on_each_pair's_order": {"agree": 5, "disagree": 0, "too_close_to_tell": 1}, "mean_difference": -0.9, "mean_absolute_difference_as_percent_of_the_mean_size": 4.3, "mean_absolute_difference_in_changes_between_members_as_percent_of_their_mean_size": 11.0}, "PBEsol against r²SCAN+rVV10": {"on_each_member's_sign": {"agree": 4, "disagree": 0}, "on_each_pair's_order": {"agree": 5, "disagree": 0, "too_close_to_tell": 1}, "mean_difference": 0.8, "mean_absolute_difference_as_percent_of_the_mean_size": 3.9, "mean_absolute_difference_in_changes_between_members_as_percent_of_their_mean_size": 3.1}, "LDA against r²SCAN+rVV10": {"on_each_member's_sign": {"agree": 4, "disagree": 0}, "on_each_pair's_order": {"agree": 5, "disagree": 0, "too_close_to_tell": 1}, "mean_difference": -0.725, "mean_absolute_difference_as_percent_of_the_mean_size": 11.2, "mean_absolute_difference_in_changes_between_members_as_percent_of_their_mean_size": 35.1}, "HSE06 against r²SCAN+rVV10": {"on_each_member's_sign": {"agree": 4, "disagree": 0}, "on_each_pair's_order": {"agree": 5, "disagree": 0, "too_close_to_tell": 1}, "mean_difference": -0.875, "mean_absolute_difference_as_percent_of_the_mean_size": 5.2, "mean_absolute_difference_in_changes_between_members_as_percent_of_their_mean_size": 15.2}}}, {"quantity": "the polarisation that reverses by the tetragonal structure, in μC/cm²", "methods_and_checks": ["DFT, from structures that the learned potential PET-MAD proposed. Each semilocal functional has its own relaxations, and any other method is a single point on those of r²SCAN+rVV10. The nearest checks against measurements follow, for r²SCAN+rVV10. The polarisation by the tetragonal route, against spontaneous ones inferred from Y-doped HfO2 films: 12% off on 3 values (mark 20%). This met our marks. That polarisation, against √3 times the remanent one of (111) HfO2 films with Ce, Y or Zr: 2.1 times as large on 5 values (mark 20%); the changes are 46% off; 2 of 2 go the right way. This missed our marks. A remanent value counts only the part of a film that is polar and switches."], "members": [{"member": "Y", "r²SCAN+rVV10": 43.9, "r²SCAN": 41.7, "PBEsol": 47.5, "LDA": 49.5}, {"member": "Gd", "r²SCAN+rVV10": 43.8, "r²SCAN": 41.6, "PBEsol": 45.1, "LDA": 46.8}, {"member": "Ga", "note": "No value, as the reversed state relaxed to a structure nearer to the tetragonal phase."}, {"member": "Sc", "r²SCAN+rVV10": 46.6, "r²SCAN": 44.5, "PBEsol": 48.0, "LDA": 49.6}], "agreement": {"margin": 0.3, "all methods": {"on_each_member's_sign": {"agree": 3, "disagree": 0}, "on_each_pair's_order": {"agree": 1, "disagree": 0, "too_close_to_tell": 2}}, "r²SCAN against r²SCAN+rVV10": {"on_each_member's_sign": {"agree": 3, "disagree": 0}, "on_each_pair's_order": {"agree": 2, "disagree": 0, "too_close_to_tell": 1}, "mean_difference": -2.17, "mean_absolute_difference_as_percent_of_the_mean_size": 4.8, "mean_absolute_difference_in_changes_between_members_as_percent_of_their_mean_size": 3.6}, "PBEsol against r²SCAN+rVV10": {"on_each_member's_sign": {"agree": 3, "disagree": 0}, "on_each_pair's_order": {"agree": 2, "disagree": 0, "too_close_to_tell": 1}, "mean_difference": 2.1, "mean_absolute_difference_as_percent_of_the_mean_size": 4.7, "mean_absolute_difference_in_changes_between_members_as_percent_of_their_mean_size": 82.1}, "LDA against r²SCAN+rVV10": {"on_each_member's_sign": {"agree": 3, "disagree": 0}, "on_each_pair's_order": {"agree": 1, "disagree": 0, "too_close_to_tell": 2}, "mean_difference": 3.87, "mean_absolute_difference_as_percent_of_the_mean_size": 8.6, "mean_absolute_difference_in_changes_between_members_as_percent_of_their_mean_size": 92.9}}}, {"quantity": "the polarisation that reverses across the cation planes, in μC/cm²", "methods_and_checks": ["DFT, from structures that the learned potential PET-MAD proposed. Each semilocal functional has its own relaxations, and any other method is a single point on those of r²SCAN+rVV10. The nearest checks against measurements follow, for r²SCAN+rVV10. The polarisation by the tetragonal route, against spontaneous ones inferred from Y-doped HfO2 films: 12% off on 3 values (mark 20%). This met our marks. That polarisation, against √3 times the remanent one of (111) HfO2 films with Ce, Y or Zr: 2.1 times as large on 5 values (mark 20%); the changes are 46% off; 2 of 2 go the right way. This missed our marks. A remanent value counts only the part of a film that is polar and switches."], "members": [{"member": "Y", "r²SCAN+rVV10": 70.0, "r²SCAN": 71.5, "PBEsol": 69.6, "LDA": 69.4}, {"member": "Gd", "r²SCAN+rVV10": 69.9, "r²SCAN": 71.4, "PBEsol": 69.6, "LDA": 69.3}, {"member": "Ga", "r²SCAN+rVV10": 72.5, "r²SCAN": 73.9, "PBEsol": 71.1, "LDA": 71.3}, {"member": "Sc", "r²SCAN+rVV10": 68.3, "r²SCAN": 69.7, "PBEsol": 67.6, "LDA": 67.8}], "agreement": {"margin": 0.3, "all methods": {"on_each_member's_sign": {"agree": 4, "disagree": 0}, "on_each_pair's_order": {"agree": 5, "disagree": 0, "too_close_to_tell": 1}}, "r²SCAN against r²SCAN+rVV10": {"on_each_member's_sign": {"agree": 4, "disagree": 0}, "on_each_pair's_order": {"agree": 5, "disagree": 0, "too_close_to_tell": 1}, "mean_difference": 1.45, "mean_absolute_difference_as_percent_of_the_mean_size": 2.1, "mean_absolute_difference_in_changes_between_members_as_percent_of_their_mean_size": 3.1}, "PBEsol against r²SCAN+rVV10": {"on_each_member's_sign": {"agree": 4, "disagree": 0}, "on_each_pair's_order": {"agree": 5, "disagree": 0, "too_close_to_tell": 1}, "mean_difference": -0.7, "mean_absolute_difference_as_percent_of_the_mean_size": 1.0, "mean_absolute_difference_in_changes_between_members_as_percent_of_their_mean_size": 28.3}, "LDA against r²SCAN+rVV10": {"on_each_member's_sign": {"agree": 4, "disagree": 0}, "on_each_pair's_order": {"agree": 5, "disagree": 0, "too_close_to_tell": 1}, "mean_difference": -0.725, "mean_absolute_difference_as_percent_of_the_mean_size": 1.0, "mean_absolute_difference_in_changes_between_members_as_percent_of_their_mean_size": 16.5}}}]}